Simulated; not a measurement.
{"formula": "BaRu2O6", "space_group": "Pbam", "property": "electric field gradients and quadrupole couplings", "method": {"name": "r²SCAN", "program": "dft", "known_error": "In our tests on 74 crystals, none a known magnet or with a U, 83 quadrupole couplings lay typically 10% from the measured ones, but small ones can be far off, and in four salts with nearly degenerate d orbitals Fe's Mössbauer splittings were mostly 1.6 to 3 times too large."}, "notes": ["The gradients are for atoms at rest. Vzz is the tensor's principal value of largest size. A coupling is the size of eQVzz/h, for the isotope's tabulated quadrupole moment Q (Stone, IAEA, INDC(NDS)-0833, 2021). A site's number counts its element's sites in the structure's order.", "The gradients are those of the magnetic state, whose order, uneven filling of the orbitals or slight distortion can give a site a gradient or an asymmetry that the structure's symmetry forbids. Where it makes a site's atoms differ, the largest is given. An NQR line leaves out the hyperfine field of that order, which would split it.", "The remaining notes are on the crystal's structure and ground state.", "r²SCAN can choose the wrong magnetic order, or give one to a crystal that really has none."], "caution": "Some of these results are doubtful; see the notes after them.", "values": {"sites": {"Ba": {"Vzz_1e21_V_per_m2": 10.9, "asymmetry": 0.17, "isotope": "137Ba", "quadrupole_coupling_size_MHz": 62.2, "highest_NQR_line_MHz": 31.2}, "Ru": {"Vzz_1e21_V_per_m2": 2.51, "asymmetry": 0.74, "isotope": "101Ru", "quadrupole_coupling_size_MHz": 28.0, "highest_NQR_line_MHz": 7.72}, "O1": {"Vzz_1e21_V_per_m2": 9.12, "asymmetry": 0.24, "Vzz_axis": "along c (towards a neighbouring Ru)", "isotope": "17O", "quadrupole_coupling_size_MHz": 5.65, "highest_NQR_line_MHz": 1.67}, "O2": {"Vzz_1e21_V_per_m2": -9.59, "asymmetry": 0.97, "isotope": "17O", "quadrupole_coupling_size_MHz": 5.94, "highest_NQR_line_MHz": 1.58}, "O3": {"Vzz_1e21_V_per_m2": -9.43, "asymmetry": 0.42, "Vzz_axis": "along c", "isotope": "17O", "quadrupole_coupling_size_MHz": 5.84, "highest_NQR_line_MHz": 1.7}}}, "structure": {"cell": {"a": 6.037, "b": 10.097, "c": 3.815}, "sites": [["Ba", "2a", 0, 0, 0], ["Ru", "4h", 0.0758, 0.3549, 0.5], ["O", "4g", 0.0846, 0.3519, 0], ["O", "4h", 0.1177, 0.7973, 0.5], ["O", "4h", 0.1935, 0.5357, 0.5]], "relaxed_in": "r²SCAN", "starting_structure": "a calculated one from the Open Quantum Materials Database"}, "ground_state": {"method": "r²SCAN", "program": "dft", "energy_above_hull_meV_per_atom": 62, "magnetic_order": "antiferromagnetic"}, "notes_on_the_results": {"notes": ["By Löwdin's projections, O1's p orbital along the axis of Vzz holds 1.48 electrons, and the two across it 1.68 each on average; O2's p orbital along the axis of Vzz holds 1.76 electrons, and the two across it 1.55 each on average; O3's p orbital along the axis of Vzz holds 1.76 electrons, and the two across it 1.54 each on average. These counts move charge from anions to cations, so they compare only between sites with like neighbours, and to about 0.03 electron. In our tests such counts followed large changes of a gradient, but not always those of about 10%.", "Where the asymmetry is near 1, Vzz's sign and axis say little.", "The remaining notes are on the crystal's structure and ground state.", "The crystal lies 62 meV per atom above another structure of this formula, one built by analogy with a form of SrRu₂O₆, in space group P-31m.", "Without a U, the gap in r²SCAN of a compound with moments on an open d shell can be several times too narrow.", "The ground state leaves out spin–orbit coupling, which is strong on Ru, and can change or remove the moments, and with them the order and any gap."]}, "run_times": {"this_property": ["r²SCAN single point with electric field gradients (36 atoms, 80 k-points, spin-polarised): 74 s on 16 vCPUs (AMD EPYC).", "r²SCAN single point (36 atoms, 80 k-points, spin-polarised): 56 s on 16 vCPUs (AMD EPYC).", "Together these used 35 vCPU-minutes."]}}